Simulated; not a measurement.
{"reaction": "ZrH(OMe)3 → ZrH(OMe)2 + OMe", "what": "Loss of OMe from hydridotrimethoxozirconium as a radical, in the gas", "ligands": {"OMe": "methoxo"}, "about": "Each species is calculated as one uncharged molecule in vacuum, in its lowest form found, whatever its form in a real solid, liquid or vapour. Molecules are chosen to fill series, and some have never been made.", "series": ["Loss of OMe from MH(OMe)3 as a radical, in the gas", "Loss of X from ZrHX3 as a radical, in the gas", "Loss of OMe from Zr(OMe)3Z as a radical, in the gas"], "method": {"program": "The DFT code, in Gaussian basis sets, with all electrons and scalar relativity (X2C).", "structures": "Shapes, conformers and spins were searched with the learned potential OrbMol-v2. The lowest few of each spin were then relaxed in PBE0-D3(BJ), which also gave the harmonic vibrations. That used x2c-TZVPPall on C and H, and the energies' basis on other atoms.", "energies": "Single points on those structures, each with a search for lower electronic states, in x2c-TZVPPall (quadruple zeta from K on) with added diffuse functions, and with no counterpoise correction. Open shells are unrestricted, and so is a singlet where that lowers it. Each species has the spin that is lowest in ωB97M-V, which is the main method. ωB97M(2) is a double hybrid. Its second-order term can fail badly for a partly filled d shell, above all in the first row.", "CCSD(T)": "On restricted Hartree–Fock orbitals, in x2c-TZVPPall, plus MP2's change on going to x2c-QZVPPall with added diffuse functions. Hf to Hg instead have cc-pwCVTZ-PP and cc-pwCVQZ-PP, with core potentials. The valence is correlated, with any shells just under it, and the rest is frozen. It isn't extrapolated to a complete basis.", "thermal_terms": "An ideal gas at 1 bar, of rigid rotors with PBE0-D3(BJ)'s unscaled harmonic vibrations. The entropy of modes under about 100 cm⁻¹ is damped by Grimme's formula. Only one conformer counts, so entropies and free energies of floppy molecules are rough. All the methods share these terms, and the spin–orbit shift.", "charges_and_bond_orders": "Intrinsic charges and spin populations come from the DFT code's own form of intrinsic atomic orbitals, and bond orders are Wiberg–Mayer indices in similar orbitals.", "spin_orbit_coupling": "Its shift is that of self-consistent two-component PBE0, in a triple-zeta basis with spin–orbit core potentials on heavy atoms. A light degenerate radical has its first-order lowering instead, and a free F, Cl or Br atom has its hydride's shift plus that lowering (an atom's from the DFT code's built-in PBE atom)."}, "check_against_measurements": "This reaction counts as unchecked, as the check had too few cases like it. On 30 measured transition metals' bond enthalpies (nearly all to F, Cl or methyl, and none of them to Zr or Hf), ωB97M-V is off by a mean of 18 kJ/mol (4.8%), and passes the marks that were set beforehand.", "check_of_the_search": "Of 139 random reactions that were searched again, with 2.5 times the effort and other random starts, 0 of 263 species and 2 of 32 saddles came out over 4 kJ/mol lower. The largest fall in a barrier was 41 kJ/mol (13%). The reaction enthalpies moved by a mean of 0.1 kJ/mol (0.04%). That leaves out 1 whose repeat hadn't ended.", "products_less_reactants": {"enthalpy_at_298_K_kJ_per_mol": {"ωB97M-V": 492.4, "PBE0-D3(BJ)": 476.8, "r²SCAN-D4": 474.2, "ωB97M(2)": 498.7, "CCSD(T)": 503.8}, "agreement": "The 5 values agree on its sign. They span 30 kJ/mol, or 6% of ωB97M-V's.", "its_parts_kJ_per_mol": {"ωB97M-V electronic energy": 507.9, "spin–orbit shift": -0.9, "PBE0-D3(BJ) zero-point energy": -16.2, "heating to 298 K": 1.7}, "PBE0-D3(BJ)_entropy_at_298_K_J_per_mol_K": 175, "ωB97M-V_Gibbs_energy_at_1_bar_kJ_per_mol": {"298 K": 440, "500 K": 402, "700 K": 363}, "D3(BJ)_dispersion's_part_of_PBE0's_value_kJ_per_mol": 6.6}, "the_broken_bond_in_PBE0-D3(BJ)": {"ligand": "OMe", "distances_Å": {"Zr–O": 1.913}, "bond_order": 1.01, "relaxed_force_constant_N_per_m": 387, "ligand's_intrinsic_charge_e": -0.37, "ligand's_Bader_charge_e": -0.64, "electronic_energy_to_part_the_unrelaxed_fragments_kJ_per_mol": 514, "their_relaxation_afterwards_kJ_per_mol": {"the rest": -18, "the ligand": -4}}, "ceilings_on_the_rate": {"method": "A rough ceiling, as no path was searched: the equilibrium constant, times the rate at which the two products would rejoin if every collision of hard spheres 5 Å across did so, and at most kT/h. A barrier to rejoining, a change of spin or the need to line up makes the real rate lower, perhaps by powers of ten. It's the forward rate alone, in the high-pressure limit, so a small molecule at a reactor's pressure can be far slower, and a surface far faster. The rates aren't checked against measurements, and an error of 10 kJ/mol changes one 8-fold at 300 °C. The methods share their entropies, whose error can be tenfold too, and isn't in the spread.", "200 °C": {"log10_of_the_rate_per_s": {"ωB97M-V": -35.1, "PBE0-D3(BJ)": -33.3, "r²SCAN-D4": -33.0, "ωB97M(2)": -35.8, "CCSD(T)": -36.3}, "spread_across_methods_in_powers_of_ten": 3.3, "in_ωB97M-V": {"set_by": "the products' parting", "ΔH_kJ_per_mol": 491, "log10_of_the_prefactor_of_exp(−ΔH/RT)_per_s": 19.2}}, "300 °C": {"log10_of_the_rate_per_s": {"ωB97M-V": -25.5, "PBE0-D3(BJ)": -24.1, "r²SCAN-D4": -23.8, "ωB97M(2)": -26.1, "CCSD(T)": -26.5}, "spread_across_methods_in_powers_of_ten": 2.7, "in_ωB97M-V": {"set_by": "the products' parting", "ΔH_kJ_per_mol": 491, "log10_of_the_prefactor_of_exp(−ΔH/RT)_per_s": 19.2}}, "400 °C": {"log10_of_the_rate_per_s": {"ωB97M-V": -18.8, "PBE0-D3(BJ)": -17.6, "r²SCAN-D4": -17.4, "ωB97M(2)": -19.3, "CCSD(T)": -19.7}, "spread_across_methods_in_powers_of_ten": 2.3, "in_ωB97M-V": {"set_by": "the products' parting", "ΔH_kJ_per_mol": 490, "log10_of_the_prefactor_of_exp(−ΔH/RT)_per_s": 19.2}}}, "species": [{"species": "ZrH(OMe)3", "name": "hydridotrimethoxozirconium", "formula": "C3H10O3Zr", "spin": "singlet", "starts_relaxed": {"by the learned potential": 32, "by DFT, until clearly higher": 1}, "in_PBE0-D3(BJ)": {"bonds_to_the_centre": [{"ligand": "H", "count": 1, "distances_Å": {"Zr–H": 1.874}, "bond_order": 0.83, "relaxed_force_constant_N_per_m": 151, "ligand's_intrinsic_charge_e": -0.36}, {"ligand": "OMe", "count": 3, "distances_Å": {"Zr–O": 1.913}, "bond_order": 1.01, "relaxed_force_constant_N_per_m": 387, "ligand's_intrinsic_charge_e": -0.37}], "angles_degrees": {"H–Zr–O": [106], "O–Zr–O": [113]}, "centre's_charge_e": {"intrinsic": 1.47, "Bader": 2.5}, "dipole_moment_D": 2.9, "highest_filled_level_eV": -7.35, "orbital_gap_eV": 7.01, "zero_point_energy_kJ_per_mol": 341.6, "entropy_at_298_K_J_per_mol_K": 464, "strongest_harmonic_infrared_bands_[cm⁻¹,km/mol]": [[582, 430], [1206, 1340], [1632, 380], [3012, 315], [3082, 199]], "atoms_Å": "Zr 0.000 0.000 0.000; H -0.696 -1.569 -0.754; C 2.062 -0.812 2.438; O 1.179 -0.575 1.393; H 1.686 -0.382 3.371; H 2.193 -1.888 2.585; H 3.043 -0.373 2.226; C -2.488 1.809 1.182; O -1.511 0.974 0.655; H -2.536 2.751 0.626; H -2.279 2.038 2.232; H -3.468 1.327 1.125; C 1.611 1.687 -2.327; O 0.908 0.903 -1.421; H 1.586 1.231 -3.321; H 1.172 2.687 -2.398; H 2.657 1.790 -2.023"}}, {"species": "ZrH(OMe)2", "name": "hydridodimethoxozirconium", "formula": "C2H7O2Zr", "spin": "doublet", "⟨S²⟩_in_ωB97M-V": 0.751, "starts_relaxed": {"by the learned potential": 32, "by DFT, until clearly higher": 1}, "in_PBE0-D3(BJ)": {"bonds_to_the_centre": [{"ligand": "H", "count": 1, "distances_Å": {"Zr–H": 1.895}, "bond_order": 0.78, "relaxed_force_constant_N_per_m": 139, "ligand's_intrinsic_charge_e": -0.41}, {"ligand": "OMe", "count": 2, "distances_Å": {"Zr–O": 1.909}, "bond_order": 1.05, "relaxed_force_constant_N_per_m": 382, "ligand's_intrinsic_charge_e": -0.36}], "angles_degrees": {"H–Zr–O": [116], "O–Zr–O": [125]}, "centre's_charge_e": {"intrinsic": 1.12, "Bader": 1.93}, "centre's_intrinsic_spin_population": 1.04, "dipole_moment_D": 2.8, "highest_filled_level_eV": -4.68, "orbital_gap_eV": 3.36, "zero_point_energy_kJ_per_mol": 229.9, "entropy_at_298_K_J_per_mol_K": 406, "strongest_harmonic_infrared_bands_[cm⁻¹,km/mol]": [[585, 192], [1197, 692], [1227, 238], [1586, 411], [3018, 192]], "atoms_Å": "Zr 0.000 0.000 0.000; H -1.017 -1.465 0.639; C 1.430 -0.250 -2.953; O 0.721 -0.197 -1.756; H 2.506 -0.174 -2.770; H 1.233 -1.193 -3.470; H 1.133 0.573 -3.609; C 1.370 2.036 2.192; O 0.685 1.177 1.337; H 1.159 1.782 3.235; H 1.063 3.071 2.019; H 2.450 1.964 2.030"}}, {"species": "OMe", "name": "methoxyl radical", "formula": "CH3O", "smiles": "C[O]", "spin": "doublet", "⟨S²⟩_in_ωB97M-V": 0.754}], "run_times": ["search over shapes, conformers and spins, with the learned potential OrbMol-v2, 3 runs (5 to 17 atoms): 16 to 71 s each on 4 vCPUs (AMD EPYC).", "PBE0-D3(BJ) relaxations and vibrations, in the DFT code (17 atoms): 176 s on 8 vCPUs (AMD EPYC).", "single points in four functionals, with PBE0's charges and bond orders, in the DFT code (17 atoms): 104 s on 8 vCPUs (AMD EPYC).", "PBE0-D3(BJ) relaxations and vibrations, in the DFT code, 2 runs (5 to 12 atoms): 26 to 229 s each on 4 vCPUs (AMD EPYC).", "single points in four functionals, with PBE0's charges and bond orders, in the DFT code, 2 runs (5 to 12 atoms): 17 to 181 s each on 4 vCPUs (AMD EPYC).", "PBE0 single points without and with spin–orbit coupling, in the DFT code, 3 runs (5 to 17 atoms): 7 to 78 s each on 4 vCPUs (AMD EPYC).", "CCSD(T) in a triple-zeta basis, and MP2 in a quadruple-zeta one, in the DFT code, 2 runs (12 to 17 atoms): 329 to 374 s each on 16 vCPUs (AMD EPYC, Intel Xeon).", "CCSD(T) in a triple-zeta basis, and MP2 in a quadruple-zeta one, in the DFT code (5 atoms): 16 s on 4 vCPUs (AMD EPYC).", "PBE0-D3(BJ) single points of the two unrelaxed fragments, in the DFT code (12 atoms): 19 s on 4 vCPUs (AMD EPYC)."]}